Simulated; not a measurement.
{"formula": "Sr2Mg3Cu2", "space_group": "C2/m", "property": "surface energy and work function", "of": {"face": "(0 1 0)", "termination": "Sr2Mg3Cu2, with Sr2Mg3Cu2 at 2.20 Å beneath it as cut"}, "method": {"name": "r²SCAN on a slab", "program": "dft", "known_error": "In our r²SCAN tests, work functions were 0.2 eV too low on average and up to 0.7 (37 faces of 16 crystals), and five elements' mean surface energies within 21% of measurement; compounds' are untested."}, "notes": ["The surface stress is rough: in our test on one face of a metal, it went from 0.8 to 1.9 N/m with the mesh and the thickness.", "The cut breaks 14.8 Sr–Mg (3.57 to 3.63 Å), 9.9 Mg–Cu (2.76 to 2.82 Å), 4.9 Sr–Cu (3.34 Å), 2.5 Mg–Mg (3.03 Å) and 2.5 Sr–Sr (3.97 Å) bonds per nm², for the two new faces together.", "The slab is bare and stoichiometric. A learned potential (PET-OMat) chose its cut and starting positions, from which r²SCAN relaxed it. A reconstruction may have been missed, and no other thickness was tried."], "values": {"surface_energy_J_per_m2": 0.73, "work_function_eV": 2.99, "tensile_surface_stress_averaged_over_directions_N_per_m": 0.6, "outer_atoms_move_out_from_slab_middle_A": {"Sr": 0.16, "Mg": {"least": -0.12, "greatest": -0.01}, "Cu": -0.34}}, "structure": {"cell": {"a": 11.353, "b": 4.404, "c": 8.01, "beta": 117.18}, "sites": [["Sr", "4i", 0.3623, 0, 0.2227], ["Mg", "2a", 0, 0, 0], ["Mg", "4i", 0.1468, 0, 0.4318], ["Cu", "4i", 0.364, 0, 0.7937]], "relaxed_in": "r²SCAN", "starting_structure": "a calculated one from the Alexandria database", "slab": {"atoms": 35, "thickness_A": 11.0, "surface_cell": {"a": 8.01, "b": 10.49, "gamma": 74.4}}}, "ground_state": {"method": "r²SCAN", "program": "dft", "energy_above_hull_meV_per_atom": 45, "magnetic_order": "none"}, "run_times": {"this_property": ["The learned potential PET-OMat, first guess at the structure, which DFT may not use (7 atoms): 9 s on 4 vCPUs (AMD EPYC).", "The learned potential PET-OMat, screening and relaxations of candidate slabs, 3 runs (at most 112 atoms): from 26 s (1 face) to 1.8 min (14 faces) on 16 vCPUs, summing to 2.8 min.", "r²SCAN relaxation in a fixed cell, 5 runs (cell with vacuum): from 38 s (14 atoms, 81 k-points, 3 steps) to 2.1 min (28 atoms, 36 k-points, 4 steps) on 16 vCPUs, summing to 6.1 min.", "r²SCAN single point, 10 runs: from 22 s (7 atoms, 1,092 k-points) to 3.0 min (42 atoms, 52 k-points, cell with vacuum) on 16 vCPUs, summing to 13 min.", "Together these used 5.9 vCPU-hours.", "These runs were for 5 cuts of its faces together."]}}